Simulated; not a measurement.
{"formula": "Ca3V2O8", "space_group": "R-3m", "property": "relaxed structure and formation energy", "method": {"name": "r²SCAN", "program": "dft", "known_error": "On oxides and halides in our tests, it missed measured formation enthalpies by 0.07 eV per atom and volumes by 1% on average. Its competing phases and elements may have used one too. Put on one zero, their energies agreed within 0.13 meV per atom in nine of ten, but about one magnetic run in fifty ended in another state."}, "notes": ["A learned potential took the relaxation's first steps, and DFT finished it. No distortion of lower symmetry was looked for, except any that an order of spins or orbitals brings, so the crystal may be unstable against one.", "The hull is built from a list of measured and predicted phases of these elements, in the same method. Most of those were relaxed by a learned potential and then loosely by DFT, which in a few left the potential's cell as it was.", "In our tests the cohesive energies of 22 transition metals missed by 0.4 eV per atom on average, and a compound carries its elements' errors in proportion.", "A label such as Ca1 counts that element's sites, in the structure's order.", "The formation energy is relative to fcc Ca, bcc V and O₂ molecules.", "Our list of phases has no other structure of this formula, so none was compared.", "In our tests on thirteen oxides of pentavalent V, the gap in r²SCAN was from 13% narrower than the measured one to 30% wider, and more often wider."], "caution": "Some of these results are doubtful; see the notes after them.", "structure": {"cell": {"a": 5.523, "c": 18.821}, "sites": [["Ca", "3a", 0, 0, 0], ["Ca", "6c", 0, 0, 0.1962], ["V", "6c", 0, 0, 0.4038], ["O", "6c", 0, 0, 0.3145], ["O", "18h", 0.1642, 0.8358, 0.1005]], "relaxed_in": "r²SCAN", "before_relaxation": {"source": "a calculated one from the Materials Project", "space_group": "R-3m", "cell": {"a": 5.529, "c": 18.911}, "sites": [["Ca", "3a", 0, 0, 0], ["Ca", "6c", 0, 0, 0.1964], ["V", "6c", 0, 0, 0.404], ["O", "6c", 0, 0, 0.3145], ["O", "18h", 0.1637, 0.8363, 0.1008]]}}, "values": {"formation_energy_eV_per_atom": -3.075, "energy_above_hull_meV_per_atom": 2, "cohesive_energy_eV_per_atom": 6.02, "band_gap_eV": 3.87, "gap_is_direct": false, "least_direct_gap_eV": 4.08, "density_g_per_cm3": 3.51, "volume_Å3_per_atom": 12.75, "magnetic_order": "none", "dimensions_of_bonding": 3, "is_polar": false, "nearest_neighbours_Å": {"V–O": 1.68, "Ca–O": 2.23}, "neighbours": {"Ca1": "12 O (6 at 2.46 and 6 at 3.21 Å) [distorted CaO₁₂ icosahedron]", "Ca2": "10 O (1 at 2.23, 3 at 2.39 and 6 at 2.85 Å)", "V": "4 O (1 at 1.68 and 3 at 1.71 Å) [VO₄ tetrahedron]", "O1": "1 V at 1.68 Å and 4 Ca (1 at 2.23 and 3 at 3.21 Å)", "O2": "1 V at 1.71 Å and 4 Ca (1 at 2.39, 1 at 2.46 and 2 at 2.85 Å)"}, "shortest_distances_of_other_pairs_Å": {"Ca–Ca": 3.38, "Ca–V": 3.43, "V–V": 3.62}, "lowest_mixture_of_other_formulas": [{"formula": "Ca10V6O25", "space_group": "P-6", "share_of_atoms": 0.788, "formation_energy_eV_per_atom": -3.093, "structure_is_from": "the Materials Project"}, {"formula": "Ca2V2O7", "space_group": "P-1", "share_of_atoms": 0.211, "formation_energy_eV_per_atom": -3.016, "structure_is_from": "the Materials Project"}], "energy_above_that_mixture_meV_per_atom": 2}, "measured": ["Measured on Ca3V2O8 (R3c): band gap 3.55 eV (powder, UV-vis diffuse reflectance).", "Measured on Ca3(VO4)2 (II, trigonal, R3c): density 3.177 g/cm³ (X-ray).", "Measured on Ca3(VO4)2 (II, trigonal, R3c): density 3.172 g/cm³.", "Measured on Ca3V2O8 (R3c): formation enthalpy -3777.9 kJ/mol (298 K).", "Measured on Ca3V2O8 (R3c): formation enthalpy -3782.5 kJ/mol (298 K).", "Measured on Ca3V2O8 (R3c): formation enthalpy -3777.9 kJ/mol, or -3.012 eV/atom (298 K).", "Measured on Ca3(VO4)2 (R3c): optical gap 3.5 eV (fundamental absorption boundary, optical absorption).", "Measured on Ca3V2O8 (R3c): optical gap 3.55 eV (powder, UV-vis diffuse reflectance onset)."], "notes_on_the_results": {"notes": ["In a separate calculation of its elastic constants at 0 K, a strain lowered the structure's energy, so it came out mechanically unstable. These values are for it undistorted.", "The relaxed crystal is itself among the listed phases, one from the Materials Project, and the Materials Project or the COD lists a sample in its space group.", "No moments survive from a start with parallel spins.", "The band gap is indirect, from Γ to the zone-boundary point k = (0.5, 0, 0.5). The least direct gap lies at the zone-boundary point k = (0, 0, 1.5). Here k is in the reciprocal axes of the conventional cell."]}, "run_times": {"relaxation_and_ground_state": ["The learned potential PET-OMat, first guess at the structure, which DFT may not use (13 atoms): 10 s on 4 vCPUs (AMD EPYC).", "r²SCAN single point, 2 runs (13 atoms): 6 s (4×4×4 k-mesh, spin-polarised) and 13 s (245 k-points) on 4 vCPUs.", "r²SCAN relaxation (13 atoms, 4×4×4 k-mesh, 7 steps): 10 s on 4 vCPUs (AMD EPYC).", "r²SCAN single point with band energies, 3 runs (13 atoms, 4×4×4 k-mesh): from 7 s (bands at 11 k-points) to 31 s (bands at 51 k-points) on 4 vCPUs, summing to 48 s.", "Together these used 5.8 vCPU-minutes."]}}